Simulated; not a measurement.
{"formula": "La2PdGa10", "space_group": "I4/mmm", "property": "surface energy and work function", "of": {"face": "(0 0 1)", "terminations": ["half a plane of La, with Ga at 1.37 Å beneath it as cut", "half a plane of La, with Ga at 1.06 Å beneath it as cut"]}, "method": {"name": "r²SCAN on a slab", "program": "dft", "known_error": "In our r²SCAN tests, work functions were 0.2 eV too low on average and up to 0.7 (37 faces of 16 crystals), and five elements' mean surface energies within 21% of measurement; compounds' are untested."}, "notes": ["The surface stress is rough: in our test on one face of a metal, it went from 0.8 to 1.9 N/m with the mesh and the thickness.", "The cut leaves half of one plane on each side, and a face that ends in a whole plane can have very different values.", "The cut breaks 41.0 La–Ga (3.30 to 3.52 Å) and 5.1 Ga–Ga (2.44 Å) bonds per nm², for the two new faces together.", "The slab's two sides differ, so its energy and stress are their means, and any pair of numbers is in the order of the terminations.", "The slab is bare and stoichiometric. A learned potential (PET-OMat) chose its cut and starting positions, from which r²SCAN relaxed it, with its middle held. A reconstruction may have been missed, and no other thickness was tried."], "values": {"mean_surface_energy_J_per_m2": 1.13, "work_function_eV": [3.17, 3.32], "mean_tensile_surface_stress_averaged_over_directions_N_per_m": 1.8, "outer_atoms_move_out_from_slab_middle_A": [{"La": -0.61}, {"La": -0.26}]}, "structure": {"cell": {"a": 4.416, "c": 26.056}, "sites": [["La", "4e", 0, 0, 0.1448], ["Pd", "2a", 0, 0, 0], ["Ga", "4d", 0, 0.5, 0.25], ["Ga", "4e", 0, 0, 0.3025], ["Ga", "4e", 0, 0, 0.3961], ["Ga", "8g", 0, 0.5, 0.0509]], "relaxed_in": "r²SCAN", "starting_structure": "a calculated one, made by putting other elements into a structure from the Materials Project or the Crystallography Open Database and relaxing it with the learned potential PET-OMat", "slab": {"atoms": 26, "thickness_A": 13.0, "surface_cell": {"a": 4.42, "b": 8.83, "gamma": 90.0}}}, "ground_state": {"method": "r²SCAN", "program": "dft", "energy_above_hull_meV_per_atom": 0, "magnetic_order": "none"}, "notes_on_the_results": {"notes": ["Another cut of this face gives 1.05 J/m², as the mean of its two sides."]}, "run_times": {"this_property": ["The learned potential PET-OMat, first guess at the structure, which DFT may not use (13 atoms): 10 s on 4 vCPUs (AMD EPYC).", "The learned potential PET-OMat, screening and relaxations of candidate slabs, 4 runs: from 59 s (at most 112 atoms, 1 face) to 7.3 min (at most 112 atoms, 13 faces) on 16 vCPUs, summing to 11 min.", "r²SCAN relaxation in a fixed cell, 6 runs (cell with vacuum): from 55 s (13 atoms, 81 k-points, 6 steps) to 6.9 min (78 atoms, 18 k-points, 6 steps) on 16 vCPUs (Intel Xeon), summing to 18 min.", "r²SCAN single point, 11 runs: from 22 s (13 atoms, 169 k-points, cell with vacuum) to 3.5 min (39 atoms, 65 k-points, cell with vacuum) on 16 vCPUs, summing to 22 min.", "Together these used 14 vCPU-hours.", "These runs were for 6 cuts of its faces together."]}}